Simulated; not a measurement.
{"formula": "SmPdAl", "space_group": "Pnma", "property": "optical response and colour of a metal", "method": {"name": "r²SCAN", "program": "our DFT code", "known_error": "In our tests on 21 metals, its reflectance near 633 nm missed the measured one by 4 percentage points in the median, but by 19 to 28 in copper, TiN and AuAl₂, and in an earlier test by 38 in VN."}, "notes": ["The spectrum is that of independent particles, without local fields or spin–orbit coupling. The free electrons' damping isn't calculated, but taken as 0.1 eV. The transitions between bands are smeared by 0.1 eV, and their lifetimes, which would smooth peaks and dips, are left out.", "A reflectance is a flat surface's at normal incidence, and the colour is that of its mirror reflection in daylight. They and ε are means over polarisations. The film is free-standing and has that mean ε, and the sunlight is AM1.5G. The sphere is far smaller than the wavelength, and a value for a range is a mean over photon energy.", "The 4f electrons of Sm are held in the core, so every transition from or to them is missing.", "The lowest plasmon is taken as the first energy at which ε₁ rises through zero with an ε₂ under 2, or under 5 if that zero is sharp. The strongest peak of energy loss can lie far higher. Over 8 eV ε₁ often grazes zero, so the plasmon can be many eV wide, and another zero could have counted. Its energy hasn't been tested against measurement.", "The remaining notes are on the crystal's structure and ground state.", "Sm is calculated as trivalent, with its 4f electrons held in the core, so their moment and levels are left out. Its PAW file is pslibrary's, regenerated with an added f projector that was set by agreement with VASP."], "caution": "The crystal's structure or ground state is in some doubt; see the notes after the results.", "structure": {"cell": {"a": 7.039, "b": 4.503, "c": 7.77}, "sites": [["Sm", "4c", 0.0375, 0.25, 0.1777], ["Pd", "4c", 0.2781, 0.25, 0.8818], ["Al", "4c", 0.1407, 0.25, 0.5636]], "relaxed_in": "r²SCAN", "starting_structure": "a calculated one from the Materials Project"}, "values": {"unscreened_plasma_energy_of_free_electrons_eV": 3.19, "least_unscreened_plasma_energy_over_polarisations_eV": 2.66, "polarisation_of_plasmon_and_onset": "along b", "lowest_plasmon_eV": 13.92, "interband_onset_eV": null, "reflectance_percent": {"450 nm": 50, "550 nm": 55, "633 nm": 58, "650 nm": 59}, "permittivity_at_633_nm": {"ε1": -3.6, "ε2": 18}, "interband_ε2": {"0.5 eV": 43, "0.75 eV": 43, "1 eV": 41, "1.25 eV": 37, "1.5 eV": 31, "2 eV": 18, "3 eV": 9.6, "5 eV": 8.0}, "plasmonic_quality_−ε1/ε2_at_633_nm": 0.2, "colour_CIELAB": {"L*": 79, "a*": -1, "b*": 5, "C*": 5}, "sunlight_absorbed_by_an_opaque_piece_percent": 41, "daylight_through_a_10_nm_film_percent": 25, "width_of_hyperbolic_range_eV": 0.0, "absorption_of_a_small_sphere_in_water_um2_per_um3": {"400 to 700 nm": 20, "700 to 1350 nm": 4.5}, "mean_interband_ε2_from_800_to_2500_nm": 39}, "ground_state": {"method": "r²SCAN", "program": "our DFT code", "energy_above_hull_meV_per_atom": 0, "magnetic_order_without_4f_moments": "none"}, "notes_on_the_results": {"notes": ["The free electrons' plasma energy is 3.19 eV (3.2 along a, 3.6 along b and 2.7 along c). The plasmon is given for light polarised along b, where the crystal conducts best. That polarisation's ε₁ first rises through zero at 3.13 eV, but with an ε₂ of 8.0 that is too damped to count as a plasmon. The lowest zero that is sharp, or has little loss, is the plasmon at 13.92 eV.", "For light polarised along b, the ε₂ of the transitions between bands is already over 1 at 0.3 eV, the lowest energy that is looked at, so no onset is given. A clear window, in which it stays under 1 just above the plasmon, is looked for only where the plasmon lies under 5 eV.", "At 633 nm, by axis, ε is −9.9 + 16i along a, −3.8 + 14i along b and 2.9 + 24i along c. Depending on the polarisation, it reflects 65% along a, 54% along b and 55% along c, a contrast of 11 points.", "The absorption of a small sphere of it in water has no strong, clear peak between 0.5 and 5 eV, but rises to 65 μm² per μm³ by 5 eV. The sphere's plasmon needs ε₁ near −3.5 and a small ε₂.", "From 0.43 eV to 2.26 eV, ε₁ is negative for one polarisation and positive for another, and that is the widest of several such stretches. But to count as hyperbolic it has to be larger in size than ε₂ in both, and no such range is 0.05 eV wide. Within that stretch it comes nearest at 0.53 eV, where ε is −2.2 + 63i along a, −22 + 49i along b and 14 + 32i along c.", "The remaining notes are on the crystal's structure and ground state.", "Learned potentials relaxed some other structures of this formula and put them higher, and DFT didn't calculate them, so one may still be lower."]}, "run_times": {"this_property": ["Our DFT code, r²SCAN single point with independent-particle optics (12 atoms, 240 k-points, 111 empty bands): 27 min on 4 vCPUs (AMD EPYC)."]}}